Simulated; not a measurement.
{"material": "amorphous SiO₂/largely crystalline HfO₂ with an oxide layer of 75% Ga and 25% Ge", "family": "dipole layers between amorphous silica and largely crystalline hafnia", "design": {"dopant": "Ge", "codopant": "Ga", "share": 75}, "added_cations_1e14_per_cm2": {"Ga": 5.44, "Ge": 1.81}, "method": "Learned potentials made this structure. NEP89 quenched the two films, and PET-MAD relaxed them, and then, with every mass set to 25 u, melted the middle of the stack at 5000 K, held it at 3200 K for 4.5 ps, cooled it to 1400 K in 9 ps and then to 100 K, and relaxed it. r²SCAN at 500 eV (PAW, Γ point, dipole correction) then relaxed it for up to 12 steps, towards 0.12 eV/Å. Atoms tagged 0 stayed where the potentials put them, and those tagged 2 moved as one body. The undoped stacks' and crystalline oxides' values were calculated beforehand in the DFT code, with the same PAW files. A threshold shift is the vacuum step of a blank, which is the same stack with a layer of HfO₂, less this stack's.", "check_against_measurements": "This method missed its check: for six elements, differences between mean shifts were 0.32 V off, where 0.25 was allowed and predicting no change gives 0.44. That supports a large change's direction, and not its size. The other quantities are unchecked. No measured shift was compared for Ga. No measured shift was compared for Ge.", "limits": "There is no silicon channel, gate metal or fixed charge, and the layer was put at the interface by hand. The potentials have no explicit long-range electrostatics. PET-MAD's energies favour large dipoles more than r²SCAN's do, so it probably exaggerates differences between layers. The slab's free faces can set its gap. The melt's height is fixed by an assumed volume for each oxide, which the added thickness mostly repeats.", "note": "This is one small glass. Its step scatters from glass to glass by 0.6 to 1.2 V, depending on the layer, so only the mean of many is a prediction. A state's shares are as the DFT code divides it among the atoms, and another division would give other shares.", "zero_of_the_shifts": "The blank only adds HfO₂ to HfO₂, which should shift nothing, yet its vacuum step lies 0.26 ± 0.05 V from that of the stack with no layer, for an unknown cause. So the zero of these shifts is unsure by about that much, and those from the blank were mostly more negative than the measured ones.", "threshold_shift_of_all_cells_V": {"mean": 0.175, "standard_error": 0.072, "cells": 128, "mean_from_the_stack_with_no_layer": 0.44}, "r2SCAN": {"vacuum_step_hafnia_less_silica_eV": -3.2, "slab_gap_eV": 2.831, "highest_filled_state_shares": {"O": 0.95, "Si": 0.03, "Hf": 0.0, "Ge": 0.0, "Ga": 0.01}, "lowest_empty_state_shares": {"O": 0.42, "Si": 0.0, "Hf": 0.57, "Ge": 0.01, "Ga": 0.01}, "threshold_shift_V": 1.83, "largest_force_left_eV_per_angstrom": 0.094, "dopants": {"Ga": {"effective_coordination_number": 4.05, "oxygen_bond_angstrom": 1.863, "share_of_its_oxygens_on_Si": 0.5, "share_of_its_oxygens_on_Hf": 0.44}, "Ge": {"effective_coordination_number": 3.91, "oxygen_bond_angstrom": 1.758, "share_of_its_oxygens_on_Si": 0.38, "share_of_its_oxygens_on_Hf": 0.75}}, "Si_O_Si_bridges": 42, "oxygens_on_one_Si": 12, "O_O_bonds": 0}, "structure_from_the_learned_potentials": {"cell_angstrom": [10.5, 10.5, 29.0], "elements": "O O Si O O O O Si Si O O Si O O O Si O O Si Si Si O O Si O O O Si O O Si Si O O O O O Si Si O O O Si Si O O Si O O Si O O O O O O O O O Si O Si Si O O O O Si Si O O Si Hf O O O Hf Hf O O O Hf O Hf O Hf Hf O O Hf Hf O O O O Hf O O O O Hf Hf O Hf Hf O O O O O O O O O Hf Hf Hf Hf O O O O O Hf O O Hf O O O O Hf O O O Hf Hf O O O Hf O O O O Ge O Ga O Ga O Ga Ga O O O O O Ge O Ga O O O Ga", "tags": "100010111010110001101101111100110011101101010001000101011110010100001000112212121111212222222122211212122112112211121222122111111112122211221221111111111111111111111", "positions_angstrom": [[0.163, 4.305, 11.791], [0.514, 7.755, 8.143], [7.578, 5.099, 6.182], [5.448, 2.96, 7.536], [9.858, 0.665, 11.322], [6.96, 9.418, 5.965], [9.523, 8.417, 11.946], [9.508, 4.614, 10.757], [2.586, 0.591, 9.562], [1.35, 4.02, 5.597], [4.388, 9.248, 12.684], [0.034, 3.964, 6.582], [1.263, 1.525, 9.768], [5.609, 5.532, 16.537], [3.249, 5.728, 5.828], [6.077, 6.374, 8.436], [7.47, 6.648, 5.608], [9.83, 5.903, 9.801], [10.142, 1.604, 10.018], [3.808, 7.034, 6.592], [5.834, 2.263, 11.884], [6.577, 3.426, 11.018], [5.039, 7.69, 5.763], [9.462, 10.125, 14.54], [1.442, 7.775, 11.979], [7.779, 9.783, 10.575], [5.926, 1.051, 10.83], [6.626, 5.051, 11.225], [6.71, 7.757, 7.869], [0.316, 5.029, 7.773], [6.452, 10.399, 9.861], [4.118, 9.168, 11.101], [4.504, 6.445, 7.966], [2.979, 3.756, 7.669], [9.489, 3.11, 10.015], [3.067, 10.399, 10.939], [0.207, 6.53, 13.854], [4.164, 3.02, 8.493], [0.194, 7.937, 12.986], [8.472, 10.3, 13.267], [4.05, 3.232, 5.345], [1.884, 6.196, 9.707], [5.555, 2.891, 5.93], [8.881, 9.914, 11.73], [9.461, 0.794, 8.776], [3.743, 1.508, 8.901], [9.966, 0.881, 7.246], [5.307, 9.271, 10.011], [0.534, 10.145, 6.934], [2.902, 4.169, 6.078], [2.411, 9.718, 8.673], [6.314, 6.068, 9.981], [6.595, 4.036, 5.418], [6.56, 1.874, 13.28], [0.008, 2.388, 6.97], [5.057, 10.286, 14.998], [6.455, 8.291, 13.756], [2.636, 5.486, 12.123], [3.669, 7.648, 10.791], [0.559, 6.25, 8.784], [9.084, 4.483, 6.016], [4.983, 8.935, 14.123], [1.488, 8.949, 7.587], [4.246, 3.978, 9.782], [8.576, 0.774, 6.436], [6.12, 1.372, 5.754], [6.996, 5.216, 7.717], [7.029, 0.372, 6.691], [2.386, 6.782, 11.123], [2.605, 8.134, 6.702], [6.599, 0.377, 8.315], [6.583, 7.89, 6.244], [2.036, 2.176, 18.103], [3.535, 6.994, 17.702], [6.593, 5.569, 23.647], [1.674, 0.321, 21.841], [4.625, 3.739, 19.649], [2.785, 9.068, 22.123], [5.557, 5.52, 19.839], [9.451, 3.82, 21.642], [8.763, 4.603, 17.692], [1.927, 5.571, 18.116], [8.539, 7.262, 17.947], [9.774, 3.92, 19.385], [4.151, 2.071, 23.611], [9.672, 5.677, 16.163], [0.199, 0.318, 23.228], [4.204, 0.322, 21.647], [9.4, 2.071, 23.602], [2.788, 2.071, 22.132], [8.035, 5.568, 22.119], [9.398, 5.574, 23.598], [6.595, 9.064, 23.647], [3.036, 0.505, 17.959], [1.342, 2.069, 23.655], [5.45, 0.315, 23.232], [4.202, 3.818, 21.648], [0.561, 6.676, 17.239], [8.544, 9.29, 15.664], [6.921, 3.816, 21.84], [4.352, 7.235, 19.583], [5.448, 7.316, 23.225], [3.622, 3.674, 17.869], [5.449, 3.817, 23.233], [8.037, 2.068, 22.125], [8.317, 5.52, 20.008], [3.031, 5.569, 19.912], [1.672, 3.819, 21.842], [5.548, 1.945, 19.798], [5.934, 10.398, 18.472], [9.449, 7.318, 21.636], [6.921, 0.317, 21.838], [0.4, 5.678, 19.676], [6.328, 3.764, 18.296], [6.995, 1.707, 18.387], [0.196, 3.819, 23.23], [7.358, 9.024, 17.971], [2.785, 5.571, 22.125], [1.341, 5.571, 23.649], [9.453, 0.323, 21.64], [8.196, 6.452, 15.157], [4.199, 7.316, 21.641], [6.594, 2.065, 23.651], [4.201, 0.334, 19.494], [8.366, 2.249, 19.853], [0.341, 1.856, 19.204], [9.762, 0.197, 19.58], [3.041, 2.157, 19.998], [1.859, 2.315, 16.086], [9.963, 1.018, 15.121], [0.359, 9.077, 19.354], [0.196, 7.318, 23.222], [8.324, 9.039, 19.964], [1.668, 7.319, 21.831], [4.152, 9.067, 23.598], [8.035, 9.068, 22.117], [7.055, 5.772, 18.454], [2.846, 5.326, 15.869], [6.919, 7.318, 21.83], [1.343, 9.066, 23.647], [9.832, 7.398, 19.523], [9.4, 9.069, 23.593], [4.15, 5.571, 23.603], [1.696, 3.415, 13.788], [6.45, 2.042, 16.443], [7.421, 7.974, 15.135], [4.293, 2.651, 12.247], [0.39, 2.525, 14.934], [0.836, 3.929, 17.96], [5.372, 3.655, 16.645], [8.493, 0.305, 18.015], [1.002, 5.007, 13.152], [2.886, 3.576, 15.147], [4.587, 3.038, 15.112], [0.202, 9.132, 14.11], [3.442, 9.014, 19.996], [10.085, 4.121, 15.134], [5.432, 5.342, 12.266], [4.182, 6.529, 16.097], [4.084, 7.738, 14.87], [4.037, 4.31, 11.562], [6.168, 7.674, 18.953], [6.334, 8.143, 16.485], [8.208, 5.176, 11.56], [5.688, 1.464, 14.78]]}, "structure_after_r2SCAN": {"cell_angstrom": [10.5, 10.5, 29.0], "elements": "O O Si O O O O Si Si O O Si O O O Si O O Si Si Si O O Si O O O Si O O Si Si O O O O O Si Si O O O Si Si O O Si O O Si O O O O O O O O O Si O Si Si O O O O Si Si O O Si Hf O O O Hf Hf O O O Hf O Hf O Hf Hf O O Hf Hf O O O O Hf O O O O Hf Hf O Hf Hf O O O O O O O O O Hf Hf Hf Hf O O O O O Hf O O Hf O O O O Hf O O O Hf Hf O O O Hf O O O O Ge O Ga O Ga O Ga Ga O O O O O Ge O Ga O O O Ga", "tags": "100010111010110001101101111100110011101101010001000101011110010100001000112212121111212222222122211212122112112211121222122111111112122211221221111111111111111111111", "positions_angstrom": [[0.088, 4.309, 12.123], [0.514, 7.755, 8.143], [7.578, 5.099, 6.182], [5.448, 2.96, 7.536], [9.988, 0.594, 11.294], [6.96, 9.418, 5.965], [9.589, 8.418, 12.095], [9.594, 4.588, 10.916], [2.634, 0.561, 9.571], [1.35, 4.02, 5.597], [4.718, 9.292, 12.62], [0.034, 3.964, 6.582], [1.316, 1.494, 9.767], [6.272, 5.626, 16.388], [3.249, 5.728, 5.828], [6.077, 6.374, 8.436], [7.47, 6.648, 5.608], [10.003, 5.852, 9.954], [10.208, 1.575, 10.014], [3.808, 7.034, 6.592], [6.042, 2.328, 11.795], [6.65, 3.496, 10.844], [5.039, 7.69, 5.763], [9.888, 10.312, 14.45], [1.493, 7.805, 11.746], [7.842, 9.783, 10.658], [6.024, 1.075, 10.796], [6.69, 5.095, 11.191], [6.71, 7.757, 7.869], [0.316, 5.029, 7.773], [6.546, 10.4, 9.857], [4.256, 9.171, 11.081], [4.504, 6.445, 7.966], [2.979, 3.756, 7.669], [9.626, 3.098, 10.154], [3.158, 10.364, 10.944], [0.653, 6.734, 13.92], [4.164, 3.02, 8.493], [0.449, 8.054, 12.926], [8.722, 10.428, 13.328], [4.05, 3.232, 5.345], [1.996, 6.245, 9.553], [5.555, 2.891, 5.93], [8.977, 9.921, 11.778], [9.461, 0.794, 8.776], [3.743, 1.508, 8.901], [9.966, 0.881, 7.246], [5.406, 9.274, 9.967], [0.534, 10.145, 6.934], [2.902, 4.169, 6.078], [2.411, 9.718, 8.673], [6.346, 6.133, 9.988], [6.595, 4.036, 5.418], [6.975, 2.024, 13.086], [0.008, 2.388, 6.97], [5.622, 10.378, 14.852], [6.912, 8.342, 13.626], [2.702, 5.506, 11.985], [3.811, 7.645, 10.81], [0.559, 6.25, 8.784], [9.084, 4.483, 6.016], [5.45, 9.026, 14.0], [1.488, 8.949, 7.587], [4.243, 3.97, 9.787], [8.576, 0.774, 6.436], [6.12, 1.372, 5.754], [6.996, 5.216, 7.717], [7.029, 0.372, 6.691], [2.492, 6.794, 10.973], [2.605, 8.134, 6.702], [6.599, 0.377, 8.315], [6.583, 7.89, 6.244], [2.838, 2.268, 17.934], [4.267, 7.085, 17.594], [7.464, 5.682, 23.49], [2.545, 0.434, 21.684], [5.436, 3.848, 19.484], [3.656, 9.181, 21.966], [6.371, 5.624, 19.685], [10.322, 3.933, 21.486], [9.578, 4.753, 17.548], [2.683, 5.686, 18.037], [9.301, 7.37, 17.72], [10.566, 4.045, 19.229], [5.021, 2.184, 23.455], [10.369, 6.002, 16.015], [1.069, 0.431, 23.072], [5.075, 0.435, 21.49], [10.27, 2.184, 23.446], [3.659, 2.184, 21.975], [8.906, 5.682, 21.963], [10.268, 5.687, 23.442], [7.465, 9.177, 23.491], [3.893, 0.635, 17.778], [2.212, 2.182, 23.498], [6.32, 0.429, 23.075], [5.072, 3.931, 21.491], [1.266, 6.851, 17.265], [9.073, 9.386, 15.606], [7.791, 3.93, 21.684], [5.174, 7.343, 19.423], [6.319, 7.429, 23.069], [4.396, 3.768, 17.736], [6.32, 3.93, 23.076], [8.907, 2.181, 21.968], [9.129, 5.66, 19.845], [3.859, 5.666, 19.784], [2.542, 3.932, 21.685], [6.38, 2.067, 19.635], [6.748, 10.526, 18.322], [10.319, 7.431, 21.479], [7.792, 0.431, 21.681], [1.213, 5.789, 19.6], [7.121, 3.882, 18.103], [7.798, 1.828, 18.201], [1.067, 3.932, 23.074], [8.127, 9.14, 17.773], [3.656, 5.684, 21.969], [2.211, 5.685, 23.492], [10.323, 0.436, 21.484], [8.738, 6.583, 15.097], [5.07, 7.43, 21.485], [7.464, 2.178, 23.495], [5.023, 0.453, 19.325], [9.184, 2.368, 19.693], [1.175, 1.898, 19.043], [10.564, 0.289, 19.404], [3.866, 2.263, 19.852], [2.47, 2.403, 15.949], [10.42, 1.214, 14.995], [1.172, 9.186, 19.182], [1.067, 7.432, 23.066], [9.15, 9.132, 19.781], [2.538, 7.432, 21.674], [5.022, 9.18, 23.441], [8.906, 9.181, 21.961], [7.843, 5.874, 18.291], [3.487, 5.396, 15.776], [7.79, 7.431, 21.673], [2.213, 9.179, 23.491], [10.649, 7.498, 19.289], [10.271, 9.183, 23.436], [5.02, 5.685, 23.446], [2.218, 3.506, 13.648], [7.125, 2.126, 16.275], [7.912, 8.082, 14.997], [4.531, 2.672, 12.307], [0.972, 2.649, 14.848], [1.649, 4.026, 17.9], [6.065, 3.756, 16.483], [9.286, 0.421, 17.844], [1.246, 5.06, 13.206], [3.489, 3.665, 14.94], [5.176, 3.099, 15.035], [0.608, 9.351, 13.92], [4.286, 9.131, 19.847], [10.835, 4.359, 15.09], [5.513, 5.322, 12.271], [4.832, 6.598, 15.968], [4.608, 7.847, 14.813], [4.12, 4.286, 11.555], [6.99, 7.78, 18.833], [6.916, 8.254, 16.409], [8.25, 5.208, 11.597], [6.26, 1.549, 14.644]]}, "run_times": ["melt and quench of 2 cells with the learned potential PET-MAD, 64 runs (165 atoms): 2,608 to 5,691 s each on 4 vCPUs (AMD EPYC, Intel Xeon).", "r²SCAN relaxation, 128 runs (165 atoms): 103 to 816 s each on 16 vCPUs (AMD EPYC, Intel Xeon).", "HSE06 single point, 4 runs (165 atoms): 396 to 759 s each on 16 vCPUs (AMD EPYC)."]}